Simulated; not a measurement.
{"formula": "C11H10Cl2N4OZn", "space_group": "Fdd2", "property": "infrared spectrum", "method": {"name": "r²SCAN+rVV10, from the harmonic vibrations at Γ and the Born charges, with the response to a field in r²SCAN", "program": "dft", "known_error": "In our tests of r²SCAN on 200 measured infrared and Raman lines of 41 crystals, half of the frequencies were within 1.6% and nine in ten within 7%, soft ones worst, but no intensity was compared with a measurement."}, "notes": ["By symmetry, the optical modes are 42A2, seen in Raman spectra alone; and 41A1 + 44B1 + 44B2, seen in both Raman and infrared spectra.", "Only a few kinds of bond are examined in naming a mode's motion, so it may also stretch others.", "The lines are at their harmonic, transverse frequencies. Stability away from Γ wasn't calculated. Intensities are areas, averaged over directions and for a mole of the formula as it's written. A relative one has the largest as 100, and is null where symmetry forbids the line. Brackets give the direction of the field that is absorbed. Only the main shares of the kinetic energy are given.", "Harmonic stretches of bonds to H lie several per cent above the real ones.", "The remaining notes are on the crystal's structure and ground state.", "The gap in r²SCAN+rVV10 is typically 20 to 30% too narrow, by our tests."], "caution": "Some of these results are doubtful; see the notes after them.", "structure": {"cell": {"a": 9.725, "b": 17.949, "c": 15.838}, "sites": [["Zn", "8a", 0, 0, 0.0029], ["C", "8a", 0, 0, 0.3195], ["C", "16b", 0.0165, 0.3806, 0.0334], ["C", "16b", 0.0312, 0.1881, 0.5616], ["C", "16b", 0.0355, 0.2781, 0.1293], ["C", "16b", 0.0656, 0.1284, 0.8937], ["C", "16b", 0.1254, 0.4142, 0.0753], ["O", "8a", 0, 0, 0.3967], ["N", "16b", 0.1073, 0.4727, 0.7723], ["N", "16b", 0.1097, 0.0611, 0.9192], ["H", "16b", 0.0186, 0.3475, 0.4294], ["H", "16b", 0.0046, 0.2236, 0.1518], ["H", "16b", 0.0311, 0.0919, 0.48], ["H", "16b", 0.0897, 0.4577, 0.7112], ["H", "16b", 0.0866, 0.2182, 0.8058], ["Cl", "16b", 0.1165, 0.172, 0.3247]], "relaxed_in": "r²SCAN+rVV10", "starting_structure": "a measured one from the Crystallography Open Database"}, "values": {"infrared_active_lines": 129, "strongest_line_cm-1": 3398, "its_intensity_km_per_mol": 1819, "total_intensity_km_per_mol": 7728, "highest_polar_longitudinal_frequency_cm-1": 3412, "lines": [{"frequency_cm-1": 34, "symmetry": "B1 (∥ a)", "relative_intensity": 0, "raman_active": true, "kinetic_energy": "C 60%, Cl 17%, N 16%"}, {"frequency_cm-1": 42, "symmetry": "B1 (∥ a)", "relative_intensity": 0, "raman_active": true, "kinetic_energy": "Zn 33%, C 27%, Cl 24%"}, {"frequency_cm-1": 43, "symmetry": "B2 (∥ b)", "relative_intensity": 0, "raman_active": true, "kinetic_energy": "C 40%, Zn 23%, N 18%", "motion": "shifts C₁₁H₁₀ON₄ groups"}, {"frequency_cm-1": 56, "symmetry": "B2 (∥ b)", "relative_intensity": 0, "raman_active": true, "kinetic_energy": "C 79%"}, {"frequency_cm-1": 59, "symmetry": "A2", "relative_intensity": null, "raman_active": true, "kinetic_energy": "C 34%, Cl 23%, Zn 23%"}, {"frequency_cm-1": 67, "symmetry": "A2", "relative_intensity": null, "raman_active": true, "kinetic_energy": "Cl 71%, C 20%"}, {"frequency_cm-1": 70, "symmetry": "A2", "relative_intensity": null, "raman_active": true, "kinetic_energy": "C 72%"}, {"frequency_cm-1": 72, "symmetry": "A1 (∥ c)", "relative_intensity": 0, "raman_active": true, "kinetic_energy": "C 58%, Cl 26%"}, {"frequency_cm-1": 72, "symmetry": "B2 (∥ b)", "relative_intensity": 0, "raman_active": true, "kinetic_energy": "Cl 63%, C 16%"}, {"frequency_cm-1": 76, "symmetry": "A1 (∥ c)", "relative_intensity": 0, "raman_active": true, "kinetic_energy": "Cl 74%, C 21%"}, {"frequency_cm-1": 81, "symmetry": "B1 (∥ a)", "relative_intensity": 0, "raman_active": true, "kinetic_energy": "Cl 62%, C 23%"}, {"frequency_cm-1": 87, "symmetry": "B2 (∥ b)", "relative_intensity": 0, "raman_active": true, "kinetic_energy": "C 41%, N 20%, Cl 16%"}, {"frequency_cm-1": 94, "symmetry": "B2 (∥ b)", "relative_intensity": 0, "raman_active": true, "kinetic_energy": "Cl 48%, C 19%, N 19%"}, {"frequency_cm-1": 100, "symmetry": "B1 (∥ a)", "relative_intensity": 0, "raman_active": true, "kinetic_energy": "C 52%"}, {"frequency_cm-1": 108, "symmetry": "A2", "relative_intensity": null, "raman_active": true, "kinetic_energy": "C 39%, Cl 24%, N 22%", "motion": "bends C₁₁H₁₀ON₄ groups"}, {"frequency_cm-1": 108, "symmetry": "A1 (∥ c)", "relative_intensity": 0, "raman_active": true, "kinetic_energy": "C 43%, N 25%", "motion": "bends C₁₁H₁₀ON₄ groups"}, {"frequency_cm-1": 112, "symmetry": "B1 (∥ a)", "relative_intensity": 0, "raman_active": true, "kinetic_energy": "Cl 36%, C 27%, N 24%"}, {"frequency_cm-1": 113, "symmetry": "B2 (∥ b)", "relative_intensity": 0, "raman_active": true, "kinetic_energy": "C 31%, Zn 22%, Cl 15%"}, {"frequency_cm-1": 120, "symmetry": "B1 (∥ a)", "relative_intensity": 0, "raman_active": true, "kinetic_energy": "C 31%, Zn 27%"}, {"frequency_cm-1": 128, "symmetry": "B2 (∥ b)", "relative_intensity": 1, "raman_active": true, "kinetic_energy": "Cl 46%, C 27%, N 15%"}, {"frequency_cm-1": 129, "symmetry": "B1 (∥ a)", "relative_intensity": 0, "raman_active": true, "kinetic_energy": "Cl 47%, C 30%"}, {"frequency_cm-1": 133, "symmetry": "A1 (∥ c)", "relative_intensity": 2, "raman_active": true, "kinetic_energy": "Cl 62%, C 20%"}, {"frequency_cm-1": 134, "symmetry": "A2", "relative_intensity": null, "raman_active": true, "kinetic_energy": "Cl 74%"}, {"frequency_cm-1": 164, "symmetry": "B2 (∥ b)", "relative_intensity": 1, "raman_active": true, "kinetic_energy": "O 65%", "motion": "bends C₁₁H₁₀ON₄ groups"}, {"frequency_cm-1": 166, "symmetry": "A2", "relative_intensity": null, "raman_active": true, "kinetic_energy": "C 44%, N 30%", "motion": "bends C₁₁H₁₀ON₄ groups"}, {"frequency_cm-1": 169, "symmetry": "A1 (∥ c)", "relative_intensity": 2, "raman_active": true, "kinetic_energy": "C 43%, N 28%", "motion": "bends C₁₁H₁₀ON₄ groups"}, {"frequency_cm-1": 169, "symmetry": "B1 (∥ a)", "relative_intensity": 0, "raman_active": true, "kinetic_energy": "O 82%", "motion": "bends C₁₁H₁₀ON₄ groups"}, {"frequency_cm-1": 176, "symmetry": "A1 (∥ c)", "relative_intensity": 0, "raman_active": true, "kinetic_energy": "C 39%, N 35%", "motion": "bends C₁₁H₁₀ON₄ groups"}, {"frequency_cm-1": 181, "symmetry": "A2", "relative_intensity": null, "raman_active": true, "kinetic_energy": "C 41%, N 38%", "motion": "bends C₁₁H₁₀ON₄ groups"}, {"frequency_cm-1": 203, "symmetry": "B1 (∥ a)", "relative_intensity": 0, "raman_active": true, "kinetic_energy": "C 42%, N 26%", "motion": "bends C₁₁H₁₀ON₄ groups"}, {"frequency_cm-1": 207, "symmetry": "B2 (∥ b)", "relative_intensity": 0, "raman_active": true, "kinetic_energy": "C 37%, N 25%", "motion": "bends C₁₁H₁₀ON₄ groups"}, {"frequency_cm-1": 211, "symmetry": "A1 (∥ c)", "relative_intensity": 0, "raman_active": true, "kinetic_energy": "C 43%, Zn 23%, N 15%"}, {"frequency_cm-1": 226, "symmetry": "A2", "relative_intensity": null, "raman_active": true, "kinetic_energy": "C 42%, Zn 20%, N 16%"}, {"frequency_cm-1": 227, "symmetry": "B1 (∥ a)", "relative_intensity": 1, "raman_active": true, "kinetic_energy": "Zn 46%, C 39%"}, {"frequency_cm-1": 228, "symmetry": "B2 (∥ b)", "relative_intensity": 0, "raman_active": true, "kinetic_energy": "Zn 38%, C 35%"}, {"frequency_cm-1": 250, "symmetry": "A2", "relative_intensity": null, "raman_active": true, "kinetic_energy": "C 69%, H 16%", "motion": "bends C₁₁H₁₀ON₄ groups"}, {"frequency_cm-1": 256, "symmetry": "A1 (∥ c)", "relative_intensity": 0, "raman_active": true, "kinetic_energy": "C 73%", "motion": "bends C₁₁H₁₀ON₄ groups"}, {"frequency_cm-1": 274, "symmetry": "A2", "relative_intensity": null, "raman_active": true, "kinetic_energy": "C 55%, N 24%", "motion": "bends C₁₁H₁₀ON₄ groups"}, {"frequency_cm-1": 277, "symmetry": "A1 (∥ c)", "relative_intensity": 0, "raman_active": true, "kinetic_energy": "C 49%, N 29%", "motion": "bends C₁₁H₁₀ON₄ groups"}, {"frequency_cm-1": 304, "symmetry": "B1 (∥ a)", "relative_intensity": 0, "raman_active": true, "kinetic_energy": "C 39%, O 30%, N 19%", "motion": "bends C₁₁H₁₀ON₄ groups"}, {"frequency_cm-1": 305, "symmetry": "B2 (∥ b)", "relative_intensity": 0, "raman_active": true, "kinetic_energy": "C 42%, O 28%, N 19%", "motion": "bends C₁₁H₁₀ON₄ groups"}, {"frequency_cm-1": 305, "symmetry": "A1 (∥ c)", "relative_intensity": 4, "raman_active": true, "kinetic_energy": "Cl 78%, Zn 21%"}, {"frequency_cm-1": 307, "symmetry": "A2", "relative_intensity": null, "raman_active": true, "kinetic_energy": "Cl 76%, Zn 23%"}, {"frequency_cm-1": 328, "symmetry": "B2 (∥ b)", "relative_intensity": 3, "raman_active": true, "kinetic_energy": "Cl 60%, Zn 39%"}, {"frequency_cm-1": 329, "symmetry": "B1 (∥ a)", "relative_intensity": 2, "raman_active": true, "kinetic_energy": "Cl 59%, Zn 40%"}, {"frequency_cm-1": 394, "symmetry": "B1 (∥ a)", "relative_intensity": 2, "raman_active": true, "kinetic_energy": "C 45%, O 25%, N 18%", "motion": "bends C₁₁H₁₀ON₄ groups"}, {"frequency_cm-1": 401, "symmetry": "B2 (∥ b)", "relative_intensity": 0, "raman_active": true, "kinetic_energy": "C 47%, O 26%, N 16%", "motion": "bends C₁₁H₁₀ON₄ groups"}, {"frequency_cm-1": 413, "symmetry": "A2", "relative_intensity": null, "raman_active": true, "kinetic_energy": "C 44%, N 37%", "motion": "bends C₁₁H₁₀ON₄ groups"}, {"frequency_cm-1": 421, "symmetry": "A1 (∥ c)", "relative_intensity": 0, "raman_active": true, "kinetic_energy": "C 46%, N 34%, H 16%", "motion": "bends C₁₁H₁₀ON₄ groups"}, {"frequency_cm-1": 427, "symmetry": "B1 (∥ a)", "relative_intensity": 0, "raman_active": true, "kinetic_energy": "C 59%, H 23%, N 17%", "motion": "bends C₁₁H₁₀ON₄ groups"}, {"frequency_cm-1": 429, "symmetry": "B2 (∥ b)", "relative_intensity": 0, "raman_active": true, "kinetic_energy": "C 59%, H 23%, N 18%", "motion": "bends C₁₁H₁₀ON₄ groups"}, {"frequency_cm-1": 437, "symmetry": "A2", "relative_intensity": null, "raman_active": true, "kinetic_energy": "C 59%, H 23%, N 17%", "motion": "bends C₁₁H₁₀ON₄ groups"}, {"frequency_cm-1": 437, "symmetry": "A1 (∥ c)", "relative_intensity": 0, "raman_active": true, "kinetic_energy": "C 57%, H 21%, N 18%", "motion": "bends C₁₁H₁₀ON₄ groups"}, {"frequency_cm-1": 524, "symmetry": "B1 (∥ a)", "relative_intensity": 0, "raman_active": true, "kinetic_energy": "C 60%, N 19%", "motion": "bends C₁₁H₁₀ON₄ groups"}, {"frequency_cm-1": 524, "symmetry": "B2 (∥ b)", "relative_intensity": 0, "raman_active": true, "kinetic_energy": "C 60%, N 20%", "motion": "bends C₁₁H₁₀ON₄ groups"}, {"frequency_cm-1": 535, "symmetry": "A1 (∥ c)", "relative_intensity": 0, "raman_active": true, "kinetic_energy": "C 58%, N 24%, H 17%", "motion": "bends C₁₁H₁₀ON₄ groups"}, {"frequency_cm-1": 537, "symmetry": "A2", "relative_intensity": null, "raman_active": true, "kinetic_energy": "C 58%, N 24%, H 17%", "motion": "bends C₁₁H₁₀ON₄ groups"}, {"frequency_cm-1": 546, "symmetry": "B2 (∥ b)", "relative_intensity": 0, "raman_active": true, "kinetic_energy": "C 53%, N 38%", "motion": "bends C₁₁H₁₀ON₄ groups"}, {"frequency_cm-1": 548, "symmetry": "B1 (∥ a)", "relative_intensity": 0, "raman_active": true, "kinetic_energy": "C 53%, N 38%", "motion": "bends C₁₁H₁₀ON₄ groups"}, {"frequency_cm-1": 613, "symmetry": "A1 (∥ c)", "relative_intensity": 8, "raman_active": true, "kinetic_energy": "H 75%, N 15%", "motion": "bends C₁₁H₁₀ON₄ groups"}, {"frequency_cm-1": 616, "symmetry": "A2", "relative_intensity": null, "raman_active": true, "kinetic_energy": "H 79%", "motion": "bends C₁₁H₁₀ON₄ groups"}, {"frequency_cm-1": 629, "symmetry": "B1 (∥ a)", "relative_intensity": 14, "raman_active": true, "kinetic_energy": "H 71%, N 21%", "motion": "bends C₁₁H₁₀ON₄ groups"}, {"frequency_cm-1": 638, "symmetry": "B2 (∥ b)", "relative_intensity": 3, "raman_active": true, "kinetic_energy": "H 72%, N 22%", "motion": "bends C₁₁H₁₀ON₄ groups"}, {"frequency_cm-1": 663, "symmetry": "B2 (∥ b)", "relative_intensity": 1, "raman_active": true, "kinetic_energy": "C 68%, N 23%", "motion": "bends C₁₁H₁₀ON₄ groups"}, {"frequency_cm-1": 664, "symmetry": "A1 (∥ c)", "relative_intensity": 2, "raman_active": true, "kinetic_energy": "C 70%, N 23%", "motion": "bends C₁₁H₁₀ON₄ groups"}, {"frequency_cm-1": 664, "symmetry": "A2", "relative_intensity": null, "raman_active": true, "kinetic_energy": "C 72%, N 21%", "motion": "bends C₁₁H₁₀ON₄ groups"}, {"frequency_cm-1": 667, "symmetry": "B1 (∥ a)", "relative_intensity": 3, "raman_active": true, "kinetic_energy": "C 65%, N 23%", "motion": "bends C₁₁H₁₀ON₄ groups"}, {"frequency_cm-1": 684, "symmetry": "A2", "relative_intensity": null, "raman_active": true, "kinetic_energy": "C 56%, N 27%, H 15%", "motion": "bends C₁₁H₁₀ON₄ groups"}, {"frequency_cm-1": 685, "symmetry": "A1 (∥ c)", "relative_intensity": 0, "raman_active": true, "kinetic_energy": "C 56%, N 25%, H 18%", "motion": "bends C₁₁H₁₀ON₄ groups"}, {"frequency_cm-1": 718, "symmetry": "B1 (∥ a)", "relative_intensity": 2, "raman_active": true, "kinetic_energy": "C 46%, H 34%, N 19%", "motion": "bends C₁₁H₁₀ON₄ groups"}, {"frequency_cm-1": 721, "symmetry": "B2 (∥ b)", "relative_intensity": 2, "raman_active": true, "kinetic_energy": "C 47%, H 32%, N 20%", "motion": "bends C₁₁H₁₀ON₄ groups"}, {"frequency_cm-1": 728, "symmetry": "A1 (∥ c)", "relative_intensity": 3, "raman_active": true, "kinetic_energy": "C 45%, H 36%, N 18%", "motion": "bends C₁₁H₁₀ON₄ groups"}, {"frequency_cm-1": 728, "symmetry": "A2", "relative_intensity": null, "raman_active": true, "kinetic_energy": "C 45%, H 35%, N 20%", "motion": "bends C₁₁H₁₀ON₄ groups"}, {"frequency_cm-1": 736, "symmetry": "B2 (∥ b)", "relative_intensity": 3, "raman_active": true, "kinetic_energy": "C 70%", "motion": "bends C₁₁H₁₀ON₄ groups"}, {"frequency_cm-1": 739, "symmetry": "B1 (∥ a)", "relative_intensity": 2, "raman_active": true, "kinetic_energy": "C 71%", "motion": "bends C₁₁H₁₀ON₄ groups"}, {"frequency_cm-1": 796, "symmetry": "B1 (∥ a)", "relative_intensity": 5, "raman_active": true, "kinetic_energy": "N 35%, H 31%, C 25%", "motion": "bends C₁₁H₁₀ON₄ groups"}, {"frequency_cm-1": 800, "symmetry": "B2 (∥ b)", "relative_intensity": 4, "raman_active": true, "kinetic_energy": "H 34%, N 32%, C 25%", "motion": "bends C₁₁H₁₀ON₄ groups"}, {"frequency_cm-1": 842, "symmetry": "A2", "relative_intensity": null, "raman_active": true, "kinetic_energy": "H 65%, C 30%", "motion": "bends C₁₁H₁₀ON₄ groups"}, {"frequency_cm-1": 842, "symmetry": "A1 (∥ c)", "relative_intensity": 4, "raman_active": true, "kinetic_energy": "H 64%, C 31%", "motion": "bends C₁₁H₁₀ON₄ groups"}, {"frequency_cm-1": 847, "symmetry": "B2 (∥ b)", "relative_intensity": 0, "raman_active": true, "kinetic_energy": "H 48%, C 38%", "motion": "bends C₁₁H₁₀ON₄ groups"}, {"frequency_cm-1": 849, "symmetry": "B1 (∥ a)", "relative_intensity": 0, "raman_active": true, "kinetic_energy": "H 47%, C 40%", "motion": "bends C₁₁H₁₀ON₄ groups"}, {"frequency_cm-1": 876, "symmetry": "B2 (∥ b)", "relative_intensity": 0, "raman_active": true, "kinetic_energy": "N 51%, C 35%"}, {"frequency_cm-1": 877, "symmetry": "B1 (∥ a)", "relative_intensity": 0, "raman_active": true, "kinetic_energy": "N 50%, C 36%"}, {"frequency_cm-1": 928, "symmetry": "A2", "relative_intensity": null, "raman_active": true, "kinetic_energy": "H 52%, C 27%, N 19%", "motion": "bends C₁₁H₁₀ON₄ groups"}, {"frequency_cm-1": 929, "symmetry": "A1 (∥ c)", "relative_intensity": 2, "raman_active": true, "kinetic_energy": "H 54%, C 26%, N 18%", "motion": "bends C₁₁H₁₀ON₄ groups"}, {"frequency_cm-1": 932, "symmetry": "B2 (∥ b)", "relative_intensity": 0, "raman_active": true, "kinetic_energy": "H 71%, C 28%", "motion": "bends C₁₁H₁₀ON₄ groups"}, {"frequency_cm-1": 937, "symmetry": "B1 (∥ a)", "relative_intensity": 0, "raman_active": true, "kinetic_energy": "H 70%, C 29%", "motion": "bends C₁₁H₁₀ON₄ groups"}, {"frequency_cm-1": 938, "symmetry": "A1 (∥ c)", "relative_intensity": 1, "raman_active": true, "kinetic_energy": "H 34%, N 33%, C 31%", "motion": "bends C₁₁H₁₀ON₄ groups"}, {"frequency_cm-1": 938, "symmetry": "A2", "relative_intensity": null, "raman_active": true, "kinetic_energy": "N 34%, C 32%, H 32%", "motion": "bends C₁₁H₁₀ON₄ groups"}, {"frequency_cm-1": 966, "symmetry": "B1 (∥ a)", "relative_intensity": 0, "raman_active": true, "kinetic_energy": "H 71%, C 28%", "motion": "bends C₁₁H₁₀ON₄ groups"}, {"frequency_cm-1": 970, "symmetry": "B2 (∥ b)", "relative_intensity": 0, "raman_active": true, "kinetic_energy": "H 70%, C 30%", "motion": "bends C₁₁H₁₀ON₄ groups"}, {"frequency_cm-1": 970, "symmetry": "A1 (∥ c)", "relative_intensity": 0, "raman_active": true, "kinetic_energy": "H 66%, C 29%", "motion": "bends C₁₁H₁₀ON₄ groups"}, {"frequency_cm-1": 971, "symmetry": "A2", "relative_intensity": null, "raman_active": true, "kinetic_energy": "H 70%, C 27%", "motion": "bends C₁₁H₁₀ON₄ groups"}, {"frequency_cm-1": 1025, "symmetry": "A1 (∥ c)", "relative_intensity": 0, "raman_active": true, "kinetic_energy": "H 74%, C 25%", "motion": "bends C₁₁H₁₀ON₄ groups"}, {"frequency_cm-1": 1026, "symmetry": "A2", "relative_intensity": null, "raman_active": true, "kinetic_energy": "H 74%, C 25%", "motion": "bends C₁₁H₁₀ON₄ groups"}, {"frequency_cm-1": 1028, "symmetry": "B1 (∥ a)", "relative_intensity": 0, "raman_active": true, "kinetic_energy": "H 75%, C 25%", "motion": "bends C₁₁H₁₀ON₄ groups"}, {"frequency_cm-1": 1028, "symmetry": "B2 (∥ b)", "relative_intensity": 0, "raman_active": true, "kinetic_energy": "H 75%, C 25%", "motion": "bends C₁₁H₁₀ON₄ groups"}, {"frequency_cm-1": 1041, "symmetry": "A1 (∥ c)", "relative_intensity": 0, "raman_active": true, "kinetic_energy": "C 57%, N 20%"}, {"frequency_cm-1": 1045, "symmetry": "A2", "relative_intensity": null, "raman_active": true, "kinetic_energy": "C 72%"}, {"frequency_cm-1": 1047, "symmetry": "B1 (∥ a)", "relative_intensity": 0, "raman_active": true, "kinetic_energy": "C 84%", "motion": "bends C₁₁H₁₀ON₄ groups"}, {"frequency_cm-1": 1047, "symmetry": "B2 (∥ b)", "relative_intensity": 0, "raman_active": true, "kinetic_energy": "C 84%", "motion": "bends C₁₁H₁₀ON₄ groups"}, {"frequency_cm-1": 1060, "symmetry": "A2", "relative_intensity": null, "raman_active": true, "kinetic_energy": "N 41%, C 30%, O 18%"}, {"frequency_cm-1": 1062, "symmetry": "A1 (∥ c)", "relative_intensity": 0, "raman_active": true, "kinetic_energy": "C 38%, N 36%, O 16%"}, {"frequency_cm-1": 1079, "symmetry": "B2 (∥ b)", "relative_intensity": 0, "raman_active": true, "kinetic_energy": "H 41%, C 37%, N 22%"}, {"frequency_cm-1": 1080, "symmetry": "B1 (∥ a)", "relative_intensity": 2, "raman_active": true, "kinetic_energy": "H 41%, C 37%, N 22%"}, {"frequency_cm-1": 1082, "symmetry": "A1 (∥ c)", "relative_intensity": 0, "raman_active": true, "kinetic_energy": "H 44%, C 38%, N 18%"}, {"frequency_cm-1": 1084, "symmetry": "A2", "relative_intensity": null, "raman_active": true, "kinetic_energy": "H 44%, C 32%, N 21%"}, {"frequency_cm-1": 1135, "symmetry": "B2 (∥ b)", "relative_intensity": 2, "raman_active": true, "kinetic_energy": "H 68%, C 28%", "motion": "bends C₁₁H₁₀ON₄ groups"}, {"frequency_cm-1": 1136, "symmetry": "B1 (∥ a)", "relative_intensity": 1, "raman_active": true, "kinetic_energy": "H 68%, C 27%", "motion": "bends C₁₁H₁₀ON₄ groups"}, {"frequency_cm-1": 1143, "symmetry": "A1 (∥ c)", "relative_intensity": 3, "raman_active": true, "kinetic_energy": "H 67%, C 26%", "motion": "bends C₁₁H₁₀ON₄ groups"}, {"frequency_cm-1": 1144, "symmetry": "A2", "relative_intensity": null, "raman_active": true, "kinetic_energy": "H 66%, C 25%", "motion": "bends C₁₁H₁₀ON₄ groups"}, {"frequency_cm-1": 1207, "symmetry": "B1 (∥ a)", "relative_intensity": 0, "raman_active": true, "kinetic_energy": "H 72%, C 25%", "motion": "bends C₁₁H₁₀ON₄ groups"}, {"frequency_cm-1": 1209, "symmetry": "B2 (∥ b)", "relative_intensity": 0, "raman_active": true, "kinetic_energy": "H 73%, C 25%", "motion": "bends C₁₁H₁₀ON₄ groups"}, {"frequency_cm-1": 1212, "symmetry": "A1 (∥ c)", "relative_intensity": 0, "raman_active": true, "kinetic_energy": "H 74%, C 24%", "motion": "bends C₁₁H₁₀ON₄ groups"}, {"frequency_cm-1": 1219, "symmetry": "A2", "relative_intensity": null, "raman_active": true, "kinetic_energy": "H 74%, C 24%", "motion": "bends C₁₁H₁₀ON₄ groups"}, {"frequency_cm-1": 1239, "symmetry": "B2 (∥ b)", "relative_intensity": 8, "raman_active": true, "kinetic_energy": "H 47%, C 45%"}, {"frequency_cm-1": 1241, "symmetry": "B1 (∥ a)", "relative_intensity": 37, "raman_active": true, "kinetic_energy": "H 48%, C 44%"}, {"frequency_cm-1": 1282, "symmetry": "B2 (∥ b)", "relative_intensity": 0, "raman_active": true, "kinetic_energy": "C 63%, H 24%", "motion": "stretches C–N"}, {"frequency_cm-1": 1283, "symmetry": "B1 (∥ a)", "relative_intensity": 2, "raman_active": true, "kinetic_energy": "C 62%, H 25%", "motion": "stretches C–N"}, {"frequency_cm-1": 1298, "symmetry": "A2", "relative_intensity": null, "raman_active": true, "kinetic_energy": "C 46%, H 42%"}, {"frequency_cm-1": 1303, "symmetry": "A1 (∥ c)", "relative_intensity": 8, "raman_active": true, "kinetic_energy": "C 45%, H 43%"}, {"frequency_cm-1": 1333, "symmetry": "A2", "relative_intensity": null, "raman_active": true, "kinetic_energy": "C 48%, N 32%, H 20%"}, {"frequency_cm-1": 1334, "symmetry": "A1 (∥ c)", "relative_intensity": 0, "raman_active": true, "kinetic_energy": "C 45%, N 31%, H 23%"}, {"frequency_cm-1": 1337, "symmetry": "B2 (∥ b)", "relative_intensity": 3, "raman_active": true, "kinetic_energy": "C 53%, N 29%, H 18%"}, {"frequency_cm-1": 1337, "symmetry": "B1 (∥ a)", "relative_intensity": 9, "raman_active": true, "kinetic_energy": "C 52%, N 28%, H 20%"}, {"frequency_cm-1": 1354, "symmetry": "A1 (∥ c)", "relative_intensity": 0, "raman_active": true, "kinetic_energy": "H 53%, C 40%", "motion": "bends C₁₁H₁₀ON₄ groups"}, {"frequency_cm-1": 1356, "symmetry": "B1 (∥ a)", "relative_intensity": 4, "raman_active": true, "kinetic_energy": "H 57%, C 38%", "motion": "bends C₁₁H₁₀ON₄ groups"}, {"frequency_cm-1": 1357, "symmetry": "B2 (∥ b)", "relative_intensity": 1, "raman_active": true, "kinetic_energy": "H 59%, C 36%", "motion": "bends C₁₁H₁₀ON₄ groups"}, {"frequency_cm-1": 1357, "symmetry": "A2", "relative_intensity": null, "raman_active": true, "kinetic_energy": "H 59%, C 36%", "motion": "bends C₁₁H₁₀ON₄ groups"}, {"frequency_cm-1": 1438, "symmetry": "A1 (∥ c)", "relative_intensity": 3, "raman_active": true, "kinetic_energy": "H 38%, C 34%, N 26%"}, {"frequency_cm-1": 1442, "symmetry": "B1 (∥ a)", "relative_intensity": 35, "raman_active": true, "kinetic_energy": "C 42%, H 35%, N 22%"}, {"frequency_cm-1": 1443, "symmetry": "B2 (∥ b)", "relative_intensity": 19, "raman_active": true, "kinetic_energy": "C 44%, H 35%, N 21%"}, {"frequency_cm-1": 1445, "symmetry": "A2", "relative_intensity": null, "raman_active": true, "kinetic_energy": "H 38%, C 35%, N 27%"}, {"frequency_cm-1": 1501, "symmetry": "A1 (∥ c)", "relative_intensity": 4, "raman_active": true, "kinetic_energy": "C 51%, H 41%"}, {"frequency_cm-1": 1501, "symmetry": "A2", "relative_intensity": null, "raman_active": true, "kinetic_energy": "C 51%, H 40%"}, {"frequency_cm-1": 1505, "symmetry": "B2 (∥ b)", "relative_intensity": 3, "raman_active": true, "kinetic_energy": "C 56%, H 36%"}, {"frequency_cm-1": 1506, "symmetry": "B1 (∥ a)", "relative_intensity": 4, "raman_active": true, "kinetic_energy": "C 57%, H 36%"}, {"frequency_cm-1": 1540, "symmetry": "A2", "relative_intensity": null, "raman_active": true, "kinetic_energy": "H 47%, C 34%, N 18%"}, {"frequency_cm-1": 1541, "symmetry": "A1 (∥ c)", "relative_intensity": 1, "raman_active": true, "kinetic_energy": "H 48%, C 33%, N 18%"}, {"frequency_cm-1": 1546, "symmetry": "B2 (∥ b)", "relative_intensity": 9, "raman_active": true, "kinetic_energy": "H 45%, C 32%, N 22%"}, {"frequency_cm-1": 1548, "symmetry": "B1 (∥ a)", "relative_intensity": 30, "raman_active": true, "kinetic_energy": "H 47%, C 31%, N 22%"}, {"frequency_cm-1": 1608, "symmetry": "A1 (∥ c)", "relative_intensity": 1, "raman_active": true, "kinetic_energy": "C 79%"}, {"frequency_cm-1": 1612, "symmetry": "B2 (∥ b)", "relative_intensity": 2, "raman_active": true, "kinetic_energy": "C 81%", "motion": "stretches C–C"}, {"frequency_cm-1": 1614, "symmetry": "B1 (∥ a)", "relative_intensity": 6, "raman_active": true, "kinetic_energy": "C 81%", "motion": "stretches C–C"}, {"frequency_cm-1": 1619, "symmetry": "A2", "relative_intensity": null, "raman_active": true, "kinetic_energy": "C 76%"}, {"frequency_cm-1": 1635, "symmetry": "A1 (∥ c)", "relative_intensity": 2, "raman_active": true, "kinetic_energy": "C 76%, H 17%", "motion": "stretches C–C"}, {"frequency_cm-1": 1639, "symmetry": "B1 (∥ a)", "relative_intensity": 0, "raman_active": true, "kinetic_energy": "C 79%", "motion": "stretches C–C"}, {"frequency_cm-1": 1639, "symmetry": "A2", "relative_intensity": null, "raman_active": true, "kinetic_energy": "C 80%", "motion": "stretches C–C"}, {"frequency_cm-1": 1640, "symmetry": "B2 (∥ b)", "relative_intensity": 0, "raman_active": true, "kinetic_energy": "C 78%, H 15%", "motion": "stretches C–C"}, {"frequency_cm-1": 1720, "symmetry": "A2", "relative_intensity": null, "raman_active": true, "kinetic_energy": "C 65%, O 26%", "motion": "stretches C–O"}, {"frequency_cm-1": 1724, "symmetry": "A1 (∥ c)", "relative_intensity": 20, "raman_active": true, "kinetic_energy": "C 67%, O 23%", "motion": "stretches C–O"}, {"frequency_cm-1": 3163, "symmetry": "B2 (∥ b)", "relative_intensity": 0, "raman_active": true, "kinetic_energy": "H 92%", "motion": "stretches C–H"}, {"frequency_cm-1": 3163, "symmetry": "A1 (∥ c)", "relative_intensity": 0, "raman_active": true, "kinetic_energy": "H 92%", "motion": "stretches C–H"}, {"frequency_cm-1": 3163, "symmetry": "B1 (∥ a)", "relative_intensity": 0, "raman_active": true, "kinetic_energy": "H 92%", "motion": "stretches C–H"}, {"frequency_cm-1": 3163, "symmetry": "A2", "relative_intensity": null, "raman_active": true, "kinetic_energy": "H 92%", "motion": "stretches C–H"}, {"frequency_cm-1": 3182, "symmetry": "B2 (∥ b)", "relative_intensity": 0, "raman_active": true, "kinetic_energy": "H 92%", "motion": "stretches C–H"}, {"frequency_cm-1": 3182, "symmetry": "B1 (∥ a)", "relative_intensity": 0, "raman_active": true, "kinetic_energy": "H 92%", "motion": "stretches C–H"}, {"frequency_cm-1": 3182, "symmetry": "A1 (∥ c)", "relative_intensity": 0, "raman_active": true, "kinetic_energy": "H 92%", "motion": "stretches C–H"}, {"frequency_cm-1": 3182, "symmetry": "A2", "relative_intensity": null, "raman_active": true, "kinetic_energy": "H 92%", "motion": "stretches C–H"}, {"frequency_cm-1": 3186, "symmetry": "B1 (∥ a)", "relative_intensity": 0, "raman_active": true, "kinetic_energy": "H 92%", "motion": "stretches C–H"}, {"frequency_cm-1": 3186, "symmetry": "B2 (∥ b)", "relative_intensity": 0, "raman_active": true, "kinetic_energy": "H 92%", "motion": "stretches C–H"}, {"frequency_cm-1": 3187, "symmetry": "A2", "relative_intensity": null, "raman_active": true, "kinetic_energy": "H 92%", "motion": "stretches C–H"}, {"frequency_cm-1": 3187, "symmetry": "A1 (∥ c)", "relative_intensity": 2, "raman_active": true, "kinetic_energy": "H 92%", "motion": "stretches C–H"}, {"frequency_cm-1": 3193, "symmetry": "B2 (∥ b)", "relative_intensity": 4, "raman_active": true, "kinetic_energy": "H 91%", "motion": "stretches C–H"}, {"frequency_cm-1": 3193, "symmetry": "B1 (∥ a)", "relative_intensity": 0, "raman_active": true, "kinetic_energy": "H 91%", "motion": "stretches C–H"}, {"frequency_cm-1": 3193, "symmetry": "A1 (∥ c)", "relative_intensity": 4, "raman_active": true, "kinetic_energy": "H 91%", "motion": "stretches C–H"}, {"frequency_cm-1": 3194, "symmetry": "A2", "relative_intensity": null, "raman_active": true, "kinetic_energy": "H 91%", "motion": "stretches C–H"}, {"frequency_cm-1": 3389, "symmetry": "B2 (∥ b)", "relative_intensity": 3, "raman_active": true, "kinetic_energy": "H 93%", "motion": "stretches N–H"}, {"frequency_cm-1": 3389, "symmetry": "B1 (∥ a)", "relative_intensity": 0, "raman_active": true, "kinetic_energy": "H 93%", "motion": "stretches N–H"}, {"frequency_cm-1": 3398, "symmetry": "A1 (∥ c)", "relative_intensity": 100, "raman_active": true, "kinetic_energy": "H 93%", "motion": "stretches N–H"}, {"frequency_cm-1": 3403, "symmetry": "A2", "relative_intensity": null, "raman_active": true, "kinetic_energy": "H 93%", "motion": "stretches N–H"}]}, "ground_state": {"method": "r²SCAN+rVV10", "program": "dft", "energy_above_hull_meV_per_atom": 191, "magnetic_order": "none"}, "notes_on_the_results": {"notes": ["The Born charges, as means over directions and each element's atoms, are 1.91 for Zn, 0.31 for C, −1.32 for O, −1.04 for N, 0.22 for H and −1.04 for Cl. A line's dipole needn't follow from the mean Born charges, since their principal values run from −0.37 to 3.91 for C, from −1.87 to −0.74 for O, from −2.72 to −0.31 for N, from 0.01 to 1.00 for H and from −1.40 to −0.83 for Cl.", "The lowest vibration at Γ, at 34 cm⁻¹, is too near zero to tell whether the crystal would distort."]}, "run_times": {"this_property": ["r²SCAN+rVV10 finite-difference Γ-point phonons with their ground state (58 atoms, 16 k-points): 32 min on 16 vCPUs (Intel Xeon).", "r²SCAN DFPT permittivity and Born charges with their ground state (58 atoms, 16 k-points, further k-points of its own for the field's response): 38 s on 16 vCPUs (Intel Xeon).", "Together these used 8.6 vCPU-hours."]}}